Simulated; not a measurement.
{"formula": "TiTa2Ir", "space_group": "Ama2", "property": "orbital make-up of the electronic states", "method": {"name": "r²SCAN, with Löwdin's projections of the states", "program": "our DFT code", "known_error": "In our tests on 61 crystals, our DFT code and VASP agreed within 0.05 eV on a centre and 1 point on a share nine times in ten, but another choice of orbitals often changes a share by 10 to 60% of itself, and typically moves a centre by 0.1 eV, or by 0.3 for an early metal's d and 0.7 for a metal's p."}, "notes": ["Our DFT code projects the states on free atoms' orbitals, made orthogonal by Löwdin's method, and our own script averages over energy, so counts and shares are approximate.", "A shell's centre is the mean energy of the middle 80% of its filled states, over all its element's atoms, and its marks are the means around their 10% and 90% points. Its count includes its share of the bonds, so a formally empty shell has one too.", "Energies are from the Fermi level, and states are counted down to −12 eV, or −17 for Ti 3d and Ta 5d. A shell may have gaps between its marks, so its centre is a mean and needn't be a level. Weight in a distant band can pull a mark far out, and the centre too.", "Densities of states are of both spins, and are converged to about 5%, except beside narrow peaks and in dips. Those at the Fermi level are averaged over about 0.1 eV, so beside a steep edge they take in its tail.", "The rest of the states lies in shells that aren't named, such as most elements' outer s, or in no orbital, as between the atoms. Most metals' empty p shells aren't projected on, so their neighbours' counts and shares take in part of that weight.", "These states are calculated without spin–orbit coupling, which would split Ir 5d and Ta 5d."], "values": {"filled_shells": {"Ti 3d": {"electrons_per_atom": 2.9, "centre_eV": -1.63, "lower_mark_eV": -4.4, "upper_mark_eV": -0.4}, "Ta 5d": {"electrons_per_atom": 4.1, "centre_eV": -2.29, "lower_mark_eV": -4.8, "upper_mark_eV": -0.6}, "Ir 5d": {"electrons_per_atom": 7.8, "centre_eV": -3.48, "lower_mark_eV": -4.7, "upper_mark_eV": -1.6}}, "states_at_the_fermi_level_per_eV_per_atom": 0.63, "mean_states_per_eV_per_atom_in_ranges_from_the_fermi_level": {"−1.5 to 0 eV": 1.1, "−0.3 to 0 eV": 0.6, "0 to 0.3 eV": 0.56, "0 to 1.5 eV": 0.77}, "shares_at_the_fermi_level_percent": {"Ta 5d": 45, "Ti 3d": 28, "Ir 5d": 13, "the rest": 13}, "states_at_the_fermi_level_per_eV_per_atom_of_its_element": {"Ti 3d": 0.71, "Ta 5d": 0.57, "Ir 5d": 0.34}}, "structure": {"cell": {"a": 5.122, "b": 7.175, "c": 7.166}, "sites": [["Ti", "4b", 0.25, 0.1236, 0], ["Ta", "4a", 0, 0, 0.3701], ["Ta", "4b", 0.25, 0.3735, 0.2499], ["Ir", "4b", 0.25, 0.248, 0.624]], "relaxed_in": "r²SCAN", "starting_structure": "a calculated one from the Open Quantum Materials Database"}, "ground_state": {"method": "r²SCAN", "program": "our DFT code", "energy_above_hull_meV_per_atom": 0, "magnetic_order": "none"}, "notes_on_the_results": {"notes": ["Within 1.5 eV of the Fermi level the density of states, per eV and atom and averaged over about 0.1 eV, is highest (1.55) at −1.45 eV. It stays above half of that from −1.78 to −0.33 eV, which reaches beyond those 1.5 eV. Within 1.5 eV of the Fermi level it is lowest (0.38) at +0.50 eV."]}, "run_times": {"this_property": ["Our DFT code, r²SCAN single point with density of states (8 atoms, 7×7×7 k-mesh, 13×13×13 k-mesh for the density of states): 27 s on 16 vCPUs (AMD EPYC)."]}}